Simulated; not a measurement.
{"formula": "C20H12Cl2N2Pd", "space_group": "P-1", "property": "orbital make-up of the electronic states", "method": {"name": "r²SCAN+rVV10, with Löwdin's projections of the states", "program": "our DFT code", "known_error": "In our tests on 61 crystals, our DFT code and VASP agreed within 0.05 eV on a centre and 1 point on a share nine times in ten, but another choice of orbitals often changes a share by 10 to 60% of itself, and typically moves a centre by 0.1 eV, or by 0.3 for an early metal's d and 0.7 for a metal's p."}, "notes": ["Our DFT code projects the states on free atoms' orbitals, made orthogonal by Löwdin's method, and our own script averages over energy, so counts and shares are approximate.", "A shell's centre is the mean energy of the middle 80% of its filled states, over all its element's atoms, and its marks are the means around their 10% and 90% points. Its count includes its share of the bonds, so a formally empty shell has one too.", "Energies are from the valence-band top, and states are counted down to −12 eV. A shell may have gaps between its marks, so its centre is a mean and needn't be a level. Weight in a distant band can pull a mark far out, and the centre too.", "The shares of the highest filled and the lowest empty state are means over any states that are degenerate with them. Those within 0.3 eV can differ, since a flatter band nearby can outweigh that state.", "The rest of the states lies in shells that aren't named, such as most elements' outer s, or in no orbital, as between the atoms. Most metals' empty p shells aren't projected on, so their neighbours' counts and shares take in part of that weight.", "The remaining notes are on the crystal's structure and ground state.", "In a crystal of molecules, the gap in r²SCAN+rVV10 was typically 35 to 45% narrower than by G₀W₀ in our tests."], "caution": "Some of these results are doubtful; see the notes after them.", "values": {"filled_shells": {"N 2p": {"electrons_per_atom": 3.5, "centre_eV": -5.59, "lower_mark_eV": -10.4, "upper_mark_eV": -2.2}, "H 1s": {"electrons_per_atom": 0.7, "centre_eV": -6.2, "lower_mark_eV": -10.3, "upper_mark_eV": -3.7}, "Pd 4d": {"electrons_per_atom": 8.7, "centre_eV": -1.6, "lower_mark_eV": -4.7, "upper_mark_eV": -0.1}, "C 2p": {"electrons_per_atom": 2.8, "centre_eV": -5.08, "lower_mark_eV": -10.0, "upper_mark_eV": -1.4}, "Cl 3p": {"electrons_per_atom": 5.6, "centre_eV": -1.74, "lower_mark_eV": -3.7, "upper_mark_eV": -0.3}}, "shares_within_0.3_eV_of_the_valence_band_top_percent": {"Pd 4d": 47, "Cl 3p": 24, "C 2p": 23, "N 2p": 2, "the rest": 4}, "shares_within_0.3_eV_of_the_conduction_band_bottom_percent": {"C 2p": 83, "N 2p": 11, "Pd 4d": 2, "Cl 3p": 1, "the rest": 3}, "shares_of_the_highest_filled_state_percent": {"C 2p": 94, "N 2p": 2, "Pd 4d": 2, "Cl 3p": 2, "the rest": 1}, "shares_of_the_lowest_empty_state_percent": {"C 2p": 80, "N 2p": 14, "Pd 4d": 3, "the rest": 3}}, "structure": {"cell": {"a": 7.304, "b": 8.323, "c": 15.015, "alpha": 80.11, "beta": 88.21, "gamma": 69.8}, "sites": [["N", "2i", 0.0296, 0.1361, 0.1905], ["N", "2i", 0.2151, 0.2086, 0.8524], ["H", "2i", 0.0341, 0.5343, 0.6958], ["H", "2i", 0.0399, 0.2719, 0.9596], ["H", "2i", 0.0486, 0.1657, 0.5334], ["H", "2i", 0.1611, 0.4101, 0.5403], ["H", "2i", 0.185, 0.4904, 0.9916], ["H", "2i", 0.2071, 0.9552, 0.43], ["H", "2i", 0.2436, 0.0468, 0.1006], ["H", "2i", 0.257, 0.4776, 0.2206], ["H", "2i", 0.4103, 0.2535, 0.119], ["H", "2i", 0.4359, 0.4452, 0.447], ["H", "2i", 0.4255, 0.6461, 0.2261], ["H", "2i", 0.4565, 0.5321, 0.8986], ["Pd", "2i", 0.0918, 0.0371, 0.8303], ["C", "2i", 0.0316, 0.3744, 0.2591], ["C", "2i", 0.0491, 0.751, 0.7515], ["C", "2i", 0.1559, 0.2989, 0.9199], ["C", "2i", 0.1673, 0.1803, 0.4916], ["C", "2i", 0.1887, 0.1412, 0.1455], ["C", "2i", 0.1957, 0.3797, 0.2119], ["C", "2i", 0.2137, 0.7638, 0.7035], ["C", "2i", 0.2318, 0.3182, 0.496], ["C", "2i", 0.2385, 0.4174, 0.9375], ["C", "2i", 0.2576, 0.0611, 0.4358], ["C", "2i", 0.2779, 0.2597, 0.1552], ["C", "2i", 0.355, 0.7695, 0.6601], ["C", "2i", 0.3624, 0.2303, 0.8], ["C", "2i", 0.3869, 0.3369, 0.4451], ["C", "2i", 0.3909, 0.4398, 0.8852], ["C", "2i", 0.416, 0.0763, 0.3844], ["C", "2i", 0.4249, 0.1303, 0.7311], ["C", "2i", 0.4542, 0.3453, 0.8161], ["C", "2i", 0.4834, 0.2158, 0.3898], ["C", "2i", 0.497, 0.0401, 0.6749], ["Cl", "2i", 0.0765, 0.7741, 0.297], ["Cl", "2i", 0.2494, 0.8524, 0.961]], "relaxed_in": "r²SCAN+rVV10", "starting_structure": "a measured one from the Crystallography Open Database"}, "ground_state": {"method": "r²SCAN+rVV10", "program": "our DFT code", "energy_above_hull_meV_per_atom": 333, "magnetic_order": "none"}, "notes_on_the_results": {"notes": ["What a shell has below the lowest energy that is counted, as in the 2s bands of N, O and F, is left out, so its count can be short. That limit may run through a band here, so the marks and centres of N 2p and H 1s may depend on it."]}, "run_times": {"this_property": ["Our DFT code, r²SCAN+rVV10 single point with density of states (74 atoms, 48 k-points, 256-point k-mesh for the density of states): 7.0 min on 16 vCPUs (Intel Xeon)."]}}